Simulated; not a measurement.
{"formula": "Ba3Al11", "space_group": "Immm", "property": "electric field gradients and quadrupole couplings", "method": {"name": "r²SCAN", "program": "dft", "known_error": "In our tests on 74 crystals, 83 quadrupole couplings of various elements lay typically 10% from the measured ones, and within 25% four times in five, though small ones can be far off."}, "notes": ["The gradients are for atoms at rest. Vzz is the tensor's principal value of largest size. A coupling is the size of eQVzz/h, for the isotope's tabulated quadrupole moment Q (Stone, IAEA, INDC(NDS)-0833, 2021). A site's number counts its element's sites in the structure's order."], "caution": "Some of these results are doubtful; see the notes after them.", "structure": {"cell": {"a": 4.631, "b": 10.488, "c": 13.608}, "sites": [["Ba", "2a", 0, 0, 0], ["Ba", "4i", 0, 0, 0.3096], ["Al", "2d", 0.5, 0, 0.5], ["Al", "4h", 0, 0.2111, 0.5], ["Al", "8l", 0, 0.2758, 0.1402], ["Al", "8l", 0, 0.3626, 0.3387]], "relaxed_in": "r²SCAN", "starting_structure": "a calculated one from the Alexandria database"}, "values": {"sites": {"Ba1": {"Vzz_1e21_V_per_m2": 1.96, "asymmetry": 0.5, "isotope": "137Ba", "quadrupole_coupling_size_MHz": 11.2, "highest_NQR_line_MHz": 5.81}, "Ba2": {"Vzz_1e21_V_per_m2": -3.22, "asymmetry": 0.83, "isotope": "137Ba", "quadrupole_coupling_size_MHz": 18.4, "highest_NQR_line_MHz": 10.2}, "Al1": {"Vzz_1e21_V_per_m2": -1.39, "asymmetry": 0.22, "Vzz_axis": "along c", "isotope": "27Al", "quadrupole_coupling_size_MHz": 4.92, "highest_NQR_line_MHz": 1.46}, "Al2": {"Vzz_1e21_V_per_m2": 1.32, "asymmetry": 0.7, "Vzz_axis": "along a", "isotope": "27Al", "quadrupole_coupling_size_MHz": 4.68, "highest_NQR_line_MHz": 1.3}, "Al3": {"Vzz_1e21_V_per_m2": 1.65, "asymmetry": 0.89, "Vzz_axis": "at 79° to its shortest bond (to Al)", "isotope": "27Al", "quadrupole_coupling_size_MHz": 5.84, "highest_NQR_line_MHz": 1.57}, "Al4": {"Vzz_1e21_V_per_m2": 0.54, "asymmetry": 0.5, "Vzz_axis": "at 74° to its shortest bond (to Al)", "isotope": "27Al", "quadrupole_coupling_size_MHz": 1.91, "highest_NQR_line_MHz": 0.549}}}, "ground_state": {"method": "r²SCAN", "program": "dft", "energy_above_hull_meV_per_atom": 127, "magnetic_order": "none"}, "notes_on_the_results": {"notes": ["By Löwdin's projections, Al1's p orbital along the axis of Vzz holds 0.69 electrons, and the two across it 0.61 each on average; Al2's p orbital along the axis of Vzz holds 0.64 electrons, and the two across it 0.70 each on average; Al3's p orbital along the axis of Vzz holds 0.62 electrons, and the two across it 0.70 each on average. These counts move charge from anions to cations, so they compare only between sites with like neighbours, and to about 0.03 electron. In our tests an imbalance of under 0.2 electron followed the gradient poorly.", "At Ba1 and Ba2, a coarser mesh of k-points may change the gradient by up to a quarter, or by 0.04 × 10²¹ V/m² where it is small.", "Where the asymmetry is near 1, Vzz's sign and axis say little."]}, "run_times": {"this_property": ["r²SCAN single point with electric field gradients, 2 runs (14 atoms): 4 s (288 k-points) and 8 s (576 k-points) on 16 vCPUs (Intel Xeon).", "r²SCAN single point (14 atoms, 288 k-points): 4 s on 16 vCPUs (AMD EPYC).", "Together these used 4.3 vCPU-minutes."]}}